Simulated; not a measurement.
{"material": "amorphous SiO₂/largely crystalline HfO₂ with an oxide layer of 75% Gd and 25% Ge", "family": "dipole layers between amorphous silica and largely crystalline hafnia", "design": {"dopant": "Ge", "codopant": "Gd", "share": 75}, "added_cations_1e14_per_cm2": {"Gd": 5.44, "Ge": 1.81}, "method": "Learned potentials made this structure. NEP89 quenched the two films, and PET-MAD relaxed them, and then, with every mass set to 25 u, melted the middle of the stack at 5000 K, held it at 3200 K for 4.5 ps, cooled it to 1400 K in 9 ps and then to 100 K, and relaxed it. r²SCAN in VASP at 420 eV (PAW, Γ point, dipole correction) then relaxed it for up to 12 steps, towards 0.12 eV/Å. Atoms tagged 0 stayed where the potentials put them, and those tagged 2 moved as one body. A threshold shift is the vacuum step of a blank, which is the same stack with a layer of HfO₂, less this stack's. The learned potential is poor for open 4f shells, so it melted Y in place of Gd, and only the DFT relaxation tells the two apart. There Gd is trivalent, with its 4f electrons held in the core, so their levels are left out of the gap. Our DFT code has no PAW file of Eu, Gd or Yb with 4f in the core, so VASP calculated these cells. The undoped ones are our DFT code's.", "check_against_measurements": "This method missed its check: for six elements, differences between mean shifts were 0.32 V off, where 0.25 was allowed and predicting no change gives 0.44. That supports a large change's direction, and not its size. The other quantities are unchecked. Measured with Gd alone, in other stacks: about −0.35 V from a cap of unknown dose, though +0.11 V without the gate's silicon overlayer (Caraveo-Frescas et al., Applied Physics Letters, 2012). No measured shift was compared for Ge.", "limits": "There is no silicon channel, gate metal or fixed charge, and the layer was put at the interface by hand. The potentials have no explicit long-range electrostatics. PET-MAD's energies favour large dipoles more than r²SCAN's do, so it probably exaggerates differences between layers. The slab's free faces can set its gap. The melt's height is fixed by an assumed volume for each oxide, which the added thickness mostly repeats.", "note": "This is one small glass. Its step scatters from glass to glass by 0.6 to 1.2 V, depending on the layer, so only the mean of many is a prediction. A state's shares are of its weight inside VASP's PAW spheres, and another division would give other shares.", "zero_of_the_shifts": "The blank only adds HfO₂ to HfO₂, which should shift nothing, yet its vacuum step lies 0.26 ± 0.05 V from that of the stack with no layer, for an unknown cause. So the zero of these shifts is unsure by about that much, and those from the blank were mostly more negative than the measured ones.", "threshold_shift_of_all_cells_V": {"mean": -0.382, "standard_error": 0.074, "cells": 127, "mean_from_the_stack_with_no_layer": -0.122}, "r2SCAN": {"vacuum_step_hafnia_less_silica_eV": -1.434, "slab_gap_eV": 4.099, "highest_filled_state_shares": {"O": 0.96, "Si": 0.02, "Hf": 0.0, "Gd": 0.02, "Ge": 0.0}, "lowest_empty_state_shares": {"O": 0.14, "Si": 0.0, "Hf": 0.85, "Gd": 0.0, "Ge": 0.0}, "threshold_shift_V": 0.332, "largest_force_left_eV_per_angstrom": 0.389, "dopants": {"Gd": {"effective_coordination_number": 4.31, "oxygen_bond_angstrom": 2.24, "share_of_its_oxygens_on_Si": 0.47, "share_of_its_oxygens_on_Hf": 0.42}, "Ge": {"effective_coordination_number": 4.36, "oxygen_bond_angstrom": 1.801, "share_of_its_oxygens_on_Si": 0.0, "share_of_its_oxygens_on_Hf": 0.62}}, "Si_O_Si_bridges": 43, "oxygens_on_one_Si": 11, "O_O_bonds": 0}, "structure_from_the_learned_potentials": {"cell_angstrom": [10.5, 10.5, 29.0], "elements": "O Si O Si O O Si Si O Si O Si O O O O Si O O O O Si Si O O O Si O O O O O Si O O O O Si O O O O Si O O Si Si Si O O O Si O O Si O O O O O O Si Si O O O O O Si Si Si Si O O O O O Hf O Hf O Hf O O O O Hf O O O Hf O O O Hf Hf O O O O O Hf O O O Hf O O O O O Hf Hf Hf Hf Hf Hf O O Hf O O O O Hf Hf O Hf O O Hf O Hf O O O O Hf Hf Hf O O O O O Gd Gd O O O O Gd Gd Gd O O O O O Ge Gd O Ge O O", "tags": "110001111000001110101000011001101010100010010100000011001001111111111100121211121111221212211211111221221222122112122122212212122222111122121211111111111111111111111", "positions_angstrom": [[1.661, 9.694, 13.129], [5.842, 2.47, 10.934], [5.775, 4.204, 5.468], [0.482, 7.724, 6.111], [7.397, 4.171, 7.478], [2.648, 3.962, 9.917], [5.693, 9.86, 11.002], [2.296, 5.91, 13.242], [5.724, 2.573, 19.358], [7.151, 4.893, 6.031], [1.87, 5.605, 8.346], [2.647, 4.184, 8.357], [4.549, 8.046, 6.369], [10.038, 4.964, 7.342], [6.684, 2.428, 9.528], [7.455, 5.07, 10.139], [6.574, 6.416, 9.721], [0.224, 9.252, 5.567], [7.711, 7.58, 9.472], [6.677, 8.81, 7.482], [5.477, 0.924, 11.455], [1.114, 0.074, 6.019], [10.056, 5.0, 5.711], [2.691, 8.866, 8.272], [0.391, 0.531, 7.387], [0.004, 8.609, 11.291], [2.79, 3.219, 11.411], [0.072, 7.45, 7.687], [1.223, 1.496, 5.238], [10.439, 6.245, 9.941], [9.249, 3.317, 11.267], [8.544, 4.627, 5.207], [2.838, 9.014, 9.848], [0.797, 4.043, 5.231], [1.221, 2.656, 11.17], [3.434, 2.932, 5.522], [6.939, 9.977, 10.004], [5.918, 7.465, 7.0], [4.088, 4.281, 7.621], [10.306, 6.548, 5.229], [2.634, 4.424, 12.671], [8.363, 1.619, 7.572], [0.286, 5.98, 8.367], [1.057, 6.446, 12.32], [2.669, 10.062, 6.073], [7.953, 4.295, 11.519], [9.507, 0.617, 8.195], [7.537, 9.067, 8.827], [5.611, 6.534, 8.292], [2.092, 7.518, 6.059], [8.942, 9.605, 8.3], [4.738, 3.371, 6.425], [6.811, 3.219, 11.986], [9.884, 1.36, 9.584], [7.131, 2.637, 7.962], [1.788, 3.089, 7.484], [8.133, 5.335, 12.769], [5.706, 2.26, 7.195], [6.842, 6.506, 6.063], [7.561, 7.846, 14.571], [4.373, 9.381, 10.187], [10.269, 2.072, 10.992], [5.478, 9.451, 19.025], [5.738, 6.741, 11.051], [4.445, 3.176, 11.049], [2.286, 7.622, 10.458], [5.611, 9.139, 12.444], [1.973, 10.195, 10.609], [0.788, 9.97, 11.762], [0.78, 7.214, 10.935], [1.808, 2.898, 5.847], [3.081, 8.616, 6.707], [0.364, 8.182, 18.105], [1.947, 8.958, 23.789], [0.103, 5.364, 18.165], [5.447, 8.956, 23.785], [3.573, 0.667, 17.961], [0.26, 6.729, 19.639], [8.917, 10.479, 19.845], [3.698, 2.559, 23.351], [3.764, 3.676, 18.58], [2.101, 9.358, 18.445], [7.208, 5.095, 18.218], [2.449, 8.41, 16.406], [3.7, 4.028, 21.96], [7.199, 4.027, 21.969], [1.815, 4.174, 18.238], [1.956, 6.515, 23.734], [2.701, 6.183, 17.998], [0.197, 4.031, 21.973], [7.197, 2.554, 23.356], [8.023, 2.136, 17.651], [5.294, 0.085, 20.191], [8.947, 6.514, 23.741], [3.565, 6.724, 19.715], [3.76, 1.808, 19.627], [1.955, 7.98, 19.969], [10.274, 0.711, 11.972], [1.954, 5.376, 20.158], [1.951, 3.707, 23.781], [7.201, 1.302, 21.77], [3.015, 6.351, 16.042], [3.706, 6.556, 21.775], [0.19, 1.305, 21.775], [0.209, 0.057, 18.046], [5.45, 5.145, 22.257], [0.195, 9.277, 21.976], [7.2, 6.555, 21.779], [4.86, 5.714, 16.45], [3.696, 9.276, 21.969], [8.945, 3.706, 23.789], [5.442, 4.201, 17.627], [5.108, 0.851, 16.413], [3.699, 7.807, 23.362], [8.995, 4.039, 18.255], [0.197, 7.81, 23.369], [8.947, 5.146, 22.265], [6.506, 10.396, 15.34], [5.449, 1.262, 23.721], [7.198, 7.807, 23.365], [3.696, 1.301, 21.77], [0.056, 3.23, 14.284], [7.2, 9.274, 21.971], [5.449, 6.512, 23.735], [0.234, 1.507, 19.569], [0.196, 2.558, 23.359], [1.882, 2.674, 19.754], [5.448, 10.39, 22.252], [0.199, 6.557, 21.784], [8.945, 8.958, 23.793], [1.946, 10.394, 22.258], [5.445, 3.704, 23.782], [7.292, 6.525, 19.707], [8.283, 8.87, 17.203], [5.464, 2.75, 16.325], [8.995, 5.361, 20.128], [1.946, 1.266, 23.726], [8.946, 10.394, 22.259], [7.355, 1.453, 19.393], [1.95, 5.147, 22.259], [8.952, 4.198, 16.208], [8.944, 1.263, 23.732], [4.082, 8.622, 18.748], [5.361, 5.712, 20.021], [6.433, 8.252, 19.41], [3.775, 0.111, 13.005], [6.045, 7.04, 13.114], [3.001, 2.003, 12.641], [8.996, 2.631, 19.889], [9.334, 10.222, 15.121], [1.139, 1.167, 15.619], [2.169, 2.752, 14.604], [9.702, 5.112, 14.447], [0.982, 9.659, 15.245], [1.431, 5.961, 14.658], [3.736, 0.705, 14.994], [2.408, 4.26, 16.286], [8.995, 7.83, 19.649], [1.951, 0.157, 20.062], [7.869, 9.294, 15.5], [9.638, 1.968, 15.911], [3.681, 6.645, 13.754], [9.397, 9.221, 18.519], [6.209, 10.462, 17.983], [0.22, 2.799, 17.869]]}, "structure_after_r2SCAN": {"cell_angstrom": [10.5, 10.5, 29.0], "elements": "O Si O Si O O Si Si O Si O Si O O O O Si O O O O Si Si O O O Si O O O O O Si O O O O Si O O O O Si O O Si Si Si O O O Si O O Si O O O O O O Si Si O O O O O Si Si Si Si O O O O O Hf O Hf O Hf O O O O Hf O O O Hf O O O Hf Hf O O O O O Hf O O O Hf O O O O O Hf Hf Hf Hf Hf Hf O O Hf O O O O Hf Hf O Hf O O Hf O Hf O O O O Hf Hf Hf O O O O O Gd Gd O O O O Gd Gd Gd O O O O O Ge Gd O Ge O O", "tags": "110001111000001110101000011001101010100010010100000011001001111111111100121211121111221212211211111221221222122112122122212212122222111122121211111111111111111111111", "positions_angstrom": [[1.436, 9.607, 13.018], [5.812, 2.398, 10.906], [5.775, 4.204, 5.468], [0.482, 7.724, 6.111], [7.397, 4.171, 7.478], [2.49, 3.845, 9.892], [5.658, 9.832, 11.027], [2.139, 5.772, 13.199], [5.32, 1.995, 19.176], [7.151, 4.893, 6.031], [1.87, 5.605, 8.346], [2.647, 4.184, 8.357], [4.549, 8.046, 6.369], [10.038, 4.964, 7.342], [6.696, 2.387, 9.525], [7.42, 5.05, 10.089], [6.551, 6.4, 9.694], [0.224, 9.252, 5.567], [7.684, 7.581, 9.493], [6.677, 8.81, 7.482], [5.535, 0.883, 11.515], [1.114, 0.074, 6.019], [10.056, 5.0, 5.711], [2.691, 8.866, 8.272], [0.391, 0.531, 7.387], [-0.202, 8.553, 11.211], [2.751, 3.121, 11.366], [0.072, 7.45, 7.687], [1.223, 1.496, 5.238], [10.386, 6.184, 9.926], [9.149, 3.301, 11.203], [8.544, 4.627, 5.207], [2.708, 9.049, 9.844], [0.797, 4.043, 5.231], [1.137, 2.577, 11.339], [3.434, 2.932, 5.522], [6.825, 9.953, 9.946], [5.918, 7.465, 7.0], [4.088, 4.281, 7.621], [10.306, 6.548, 5.229], [2.578, 4.354, 12.552], [8.363, 1.619, 7.572], [0.286, 5.98, 8.367], [0.972, 6.45, 12.306], [2.669, 10.062, 6.073], [7.864, 4.272, 11.472], [9.507, 0.617, 8.195], [7.537, 9.067, 8.827], [5.611, 6.534, 8.292], [2.092, 7.518, 6.059], [8.942, 9.605, 8.3], [4.738, 3.371, 6.425], [6.707, 3.222, 11.967], [9.902, 1.374, 9.562], [7.131, 2.637, 7.962], [1.788, 3.089, 7.484], [7.974, 5.307, 12.721], [5.706, 2.26, 7.195], [6.842, 6.506, 6.063], [7.48, 7.487, 14.455], [4.187, 9.474, 10.372], [10.177, 2.063, 11.002], [5.103, 8.856, 18.828], [5.625, 6.656, 10.969], [4.375, 3.046, 10.874], [2.159, 7.653, 10.452], [5.624, 9.033, 12.419], [1.737, 10.194, 10.525], [0.559, 9.922, 11.682], [0.663, 7.196, 10.924], [1.808, 2.898, 5.847], [3.081, 8.616, 6.707], [0.029, 7.624, 17.981], [1.549, 8.348, 23.561], [-0.31, 4.802, 17.992], [5.049, 8.345, 23.557], [3.202, 0.114, 17.818], [-0.084, 6.155, 19.446], [8.564, 9.911, 19.618], [3.3, 1.948, 23.123], [3.339, 3.178, 18.505], [1.754, 8.76, 18.356], [6.816, 4.529, 18.078], [2.171, 8.0, 16.362], [3.302, 3.418, 21.732], [6.802, 3.416, 21.741], [1.398, 3.626, 18.048], [1.558, 5.904, 23.506], [2.104, 5.733, 17.874], [-0.201, 3.42, 21.744], [6.799, 1.943, 23.128], [7.566, 1.639, 17.453], [4.933, -0.505, 19.986], [8.549, 5.904, 23.512], [3.184, 6.105, 19.516], [3.344, 1.261, 19.456], [1.605, 7.386, 19.866], [10.061, 0.673, 11.934], [1.556, 4.771, 19.965], [1.553, 3.096, 23.553], [6.804, 0.691, 21.542], [2.707, 5.994, 16.025], [3.308, 5.946, 21.547], [-0.208, 0.694, 21.546], [-0.053, -0.5, 17.831], [5.052, 4.535, 22.029], [-0.203, 8.666, 21.747], [6.802, 5.944, 21.55], [4.465, 5.295, 16.61], [3.298, 8.666, 21.74], [8.548, 3.095, 23.561], [5.042, 3.641, 17.586], [4.714, 0.34, 16.262], [3.301, 7.197, 23.134], [8.587, 3.493, 18.132], [-0.201, 7.199, 23.141], [8.55, 4.536, 22.037], [6.23, 10.034, 15.168], [5.051, 0.652, 23.493], [6.8, 7.196, 23.137], [3.298, 0.691, 21.541], [-0.38, 3.152, 14.094], [6.802, 8.663, 21.743], [5.051, 5.902, 23.507], [-0.159, 0.94, 19.343], [-0.202, 1.948, 23.131], [1.466, 2.092, 19.537], [5.05, 9.78, 22.024], [-0.198, 5.946, 21.555], [8.548, 8.347, 23.565], [1.548, 9.783, 22.03], [5.047, 3.094, 23.554], [6.924, 5.96, 19.509], [7.966, 8.455, 17.0], [4.948, 2.256, 16.204], [8.604, 4.774, 19.94], [1.548, 0.656, 23.498], [8.548, 9.783, 22.031], [6.953, 0.868, 19.169], [1.553, 4.536, 22.031], [8.504, 3.831, 16.102], [8.546, 0.653, 23.504], [3.717, 8.0, 18.612], [4.977, 5.111, 19.815], [6.09, 7.677, 19.186], [3.588, -0.101, 12.853], [5.861, 6.867, 13.061], [3.045, 1.908, 12.593], [8.577, 2.021, 19.7], [9.13, 9.902, 14.941], [0.764, 1.111, 15.458], [1.73, 2.643, 14.346], [9.319, 5.049, 14.531], [0.91, 9.556, 15.202], [1.23, 5.615, 14.576], [3.286, 0.031, 14.94], [2.096, 3.842, 16.179], [8.62, 7.23, 19.396], [1.566, -0.397, 19.896], [7.658, 8.995, 15.324], [9.17, 1.695, 15.581], [3.49, 6.501, 13.794], [9.072, 8.674, 18.323], [5.785, 9.869, 17.758], [-0.227, 2.277, 17.704]]}, "run_times": ["melt and quench of 2 cells with the learned potential PET-MAD, 64 runs (165 atoms): 3,140 to 6,475 s each on 4 vCPUs (AMD EPYC, Intel Xeon).", "r²SCAN relaxation in VASP, 128 runs (165 atoms): 1,196 to 7,557 s each on 16 vCPUs (AMD EPYC, Intel Xeon).", "HSE06 single point in VASP, 4 runs (165 atoms): 1,632 to 2,377 s each on 16 vCPUs (AMD EPYC)."]}